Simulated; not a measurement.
{"formula": "C5H6ClN3", "space_group": "P2_1/c", "property": "electric field gradients and quadrupole couplings", "method": {"name": "r²SCAN+rVV10", "program": "dft", "known_error": "In our tests on 74 crystals, 83 quadrupole couplings of various elements lay typically 10% from the measured ones, and within 25% four times in five, though small ones can be far off."}, "notes": ["The gradients are for atoms at rest. Vzz is the tensor's principal value of largest size. A coupling is the size of eQVzz/h, for the isotope's tabulated quadrupole moment Q (Stone, IAEA, INDC(NDS)-0833, 2021). A site's number counts its element's sites in the structure's order.", "Our tests had no ²H, and no ¹⁴N in a molecule. Where water or a CH₃, NH₃ or NH₄ group turns, a measured coupling is an average, and can be far smaller.", "The remaining notes are on the crystal's structure and ground state.", "In a crystal of molecules, the gap in r²SCAN+rVV10 was typically 35 to 45% narrower than by G₀W₀ in our tests."], "values": {"sites": {"C1": {"Vzz_1e21_V_per_m2": -3.32, "asymmetry": 0.23}, "C2": {"Vzz_1e21_V_per_m2": 1.15, "asymmetry": 0.61}, "C3": {"Vzz_1e21_V_per_m2": 3.09, "asymmetry": 0.09}, "C4": {"Vzz_1e21_V_per_m2": 2.75, "asymmetry": 0.52}, "C5": {"Vzz_1e21_V_per_m2": 3.14, "asymmetry": 0.69}, "H1": {"Vzz_1e21_V_per_m2": 2.76, "asymmetry": 0.07, "isotope": "2H", "quadrupole_coupling_size_MHz": 0.191, "highest_NQR_line_MHz": 0.146}, "H2": {"Vzz_1e21_V_per_m2": 2.77, "asymmetry": 0.1, "isotope": "2H", "quadrupole_coupling_size_MHz": 0.191, "highest_NQR_line_MHz": 0.148}, "H3": {"Vzz_1e21_V_per_m2": 2.79, "asymmetry": 0.08, "isotope": "2H", "quadrupole_coupling_size_MHz": 0.193, "highest_NQR_line_MHz": 0.149}, "H4": {"Vzz_1e21_V_per_m2": 2.6, "asymmetry": 0.06, "isotope": "2H", "quadrupole_coupling_size_MHz": 0.18, "highest_NQR_line_MHz": 0.138}, "H5": {"Vzz_1e21_V_per_m2": 2.77, "asymmetry": 0.25, "isotope": "2H", "quadrupole_coupling_size_MHz": 0.191, "highest_NQR_line_MHz": 0.155}, "H6": {"Vzz_1e21_V_per_m2": 2.74, "asymmetry": 0.08, "isotope": "2H", "quadrupole_coupling_size_MHz": 0.19, "highest_NQR_line_MHz": 0.146}, "N1": {"Vzz_1e21_V_per_m2": -7.6, "asymmetry": 0.22, "isotope": "14N", "quadrupole_coupling_size_MHz": 3.76, "highest_NQR_line_MHz": 3.02}, "N2": {"Vzz_1e21_V_per_m2": -7.54, "asymmetry": 0.4, "isotope": "14N", "quadrupole_coupling_size_MHz": 3.73, "highest_NQR_line_MHz": 3.17}, "N3": {"Vzz_1e21_V_per_m2": -7.36, "asymmetry": 0.19, "isotope": "14N", "quadrupole_coupling_size_MHz": 3.64, "highest_NQR_line_MHz": 2.9}, "Cl": {"Vzz_1e21_V_per_m2": 33.7, "asymmetry": 0.16, "Vzz_axis": "towards a neighbouring C", "isotope": "35Cl", "quadrupole_coupling_size_MHz": 66.7, "highest_NQR_line_MHz": 33.5}}}, "structure": {"cell": {"a": 3.686, "b": 11.092, "c": 14.963, "beta": 95.8}, "sites": [["C", "4e", 0.1271, 0.0002, 0.2663], ["C", "4e", 0.1464, 0.09, 0.204], ["C", "4e", 0.2305, 0.2424, 0.5605], ["C", "4e", 0.2782, 0.0542, 0.1224], ["C", "4e", 0.3314, 0.6389, 0.6756], ["H", "4e", 0.0604, 0.7286, 0.935], ["H", "4e", 0.0675, 0.1822, 0.2162], ["H", "4e", 0.3038, 0.1991, 0.4995], ["H", "4e", 0.3808, 0.1986, 0.6183], ["H", "4e", 0.4221, 0.0998, -0.001], ["H", "4e", 0.4049, 0.7323, 0.6644], ["N", "4e", 0.2108, 0.615, 0.755], ["N", "4e", 0.3204, 0.1312, 0.0561], ["N", "4e", 0.3728, 0.5626, 0.6097], ["Cl", "4e", -0.0116, 0.0377, 0.3709]], "relaxed_in": "r²SCAN+rVV10", "starting_structure": "a measured one from the Crystallography Open Database"}, "ground_state": {"method": "r²SCAN+rVV10", "program": "dft", "energy_above_hull_meV_per_atom": 259, "magnetic_order": "none"}, "notes_on_the_results": {"notes": ["By Löwdin's projections, Cl's p orbital along the axis of Vzz holds 1.29 electrons, and the two across it 1.93 each on average. These counts move charge from anions to cations, so they compare only between sites with like neighbours, and to about 0.03 electron. In our tests such counts followed large changes of a gradient, but not always those of about 10%.", "The remaining notes are on the crystal's structure and ground state.", "Its volume ends 7% smaller than in the measured structure from which it began. The calculation leaves out thermal and zero-point expansion.", "Another structure of this formula, in space group P2_1/c too, made of separate C₅H₆N₃Cl molecules whose atoms are bonded differently, lies 42 meV per atom below the crystal."]}, "run_times": {"this_property": ["r²SCAN+rVV10 single point with electric field gradients (60 atoms, 64 k-points): 24 s on 16 vCPUs (AMD EPYC).", "r²SCAN+rVV10 single point (60 atoms, 64 k-points): 49 s on 16 vCPUs (Intel Xeon).", "Together these used 19 vCPU-minutes."]}}